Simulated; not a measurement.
{"formula": "KLi2BO3", "space_group": "Pnma", "property": "relaxed structure and formation energy", "method": {"name": "r²SCAN", "program": "dft", "known_error": "On oxides and halides in our tests, it missed measured formation enthalpies by 0.07 eV per atom and volumes by 1% on average. Its competing phases and elements may have used any of our builds. Put on one zero, their energies agreed within 0.13 meV per atom in nine of ten, but about one magnetic run in fifty ended in another state."}, "notes": ["A learned potential took the relaxation's first steps, and DFT finished it. No distortion of lower symmetry was looked for, except any that an order of spins or orbitals brings, so the crystal may be unstable against one.", "The hull is built from a list of measured and predicted phases of these elements, in the same method. Most of those were relaxed by a learned potential and then loosely by DFT, which in a few left the potential's cell as it was.", "A label such as O1 counts that element's sites, in the structure's order.", "The formation energy is relative to bcc K, bcc Li, α-rhombohedral B and O₂ molecules.", "Our list of phases has no other structure of this formula, so none was compared.", "The gap in r²SCAN is typically 20 to 30% too narrow, by our tests."], "structure": {"cell": {"a": 7.924, "b": 6.382, "c": 6.433}, "sites": [["K", "4c", 0.0061, 0.25, 0.1042], ["Li", "8d", 0.1402, 0.0398, 0.5344], ["B", "4c", 0.3454, 0.25, 0.8292], ["O", "4c", 0.4621, 0.25, 0.9924], ["O", "8d", 0.2111, 0.5597, 0.2571]], "relaxed_in": "r²SCAN", "before_relaxation": {"source": "a measured one from the Crystallography Open Database", "space_group": "Pnma", "cell": {"a": 7.971, "b": 6.432, "c": 6.457}, "sites": [["K", "4c", 0.0087, 0.25, 0.1038], ["Li", "8d", 0.1395, 0.0416, 0.5393], ["B", "4c", 0.3442, 0.25, 0.8362], ["O", "4c", 0.4616, 0.25, 0.993], ["O", "8d", 0.2128, 0.5624, 0.2618]]}}, "values": {"formation_energy_eV_per_atom": -2.328, "energy_above_hull_meV_per_atom": 0, "cohesive_energy_eV_per_atom": 5.0, "band_gap_eV": 4.91, "gap_is_direct": true, "least_direct_gap_eV": 4.91, "density_g_per_cm3": 2.28, "volume_Å3_per_atom": 11.62, "magnetic_order": "none", "dimensions_of_bonding": 3, "is_polar": false, "nearest_neighbours_Å": {"B–O": 1.38, "Li–O": 1.86, "K–O": 2.62}, "neighbours": {"K": "9 O (3 at 2.62 to 2.74 and 6 at 3.14 to 3.39 Å) and 8 Li at 3.19 to 3.39 Å [1 more O at 3.68 Å]", "Li": "4 O at 1.86 to 2.04 Å [LiO₄, with angles of 73 to 123°]", "B": "3 O (2 at 1.38 and 1 at 1.40 Å)", "O1": "1 B at 1.40 Å, 4 Li (2 at 1.95 and 2 at 2.04 Å) and 1 K at 2.62 Å", "O2": "1 B at 1.38 Å, 2 Li at 1.86 and 1.97 Å and 4 K (1 at 2.74 and 3 at 3.14 to 3.39 Å)"}, "shortest_distances_of_other_pairs_Å": {"Li–B": 2.27, "Li–Li": 2.32, "K–B": 3.07, "K–K": 3.46}, "lowest_mixture_of_other_formulas": [{"formula": "Li3BO3", "space_group": "P2_1/c", "share_of_atoms": 0.5, "formation_energy_eV_per_atom": -2.42, "structure_is_from": "the Materials Project"}, {"formula": "K2LiBO3", "space_group": "C2", "share_of_atoms": 0.5, "formation_energy_eV_per_atom": -2.229, "structure_is_from": "the Materials Project"}], "energy_above_that_mixture_meV_per_atom": -4}, "measured": ["Measured at an unlisted temperature: a = 7.971 Å, b = 6.432 Å and c = 6.457 Å (Miessen and Hoppe, Zeitschrift für anorganische und allgemeine Chemie, 1985; COD 1511196). The relaxed volume is 1.7% smaller. In the measured cell, the relaxed fractional coordinates put every atom within 0.05 Å of its measured place.", "Measured: density 2.25 g/cm³ (single crystal, calculated from the measured cell, X-ray diffraction).", "Measured: density 2.2 g/cm³ (single crystal, directly measured density).", "Measured: volume 11.82 Å³/atom (diffraction)."], "notes_on_the_results": {"notes": ["Through its 4 O, Li shares edges with 1 Li and 1 B, and corners with 6 Li (Li–O–Li 87 to 157°) and 2 B. Through its 3 O, B shares edges with 2 Li, and corners with 4 Li. That count leaves out K.", "The relaxed crystal is itself among the listed phases, one from the Materials Project, and the Materials Project or the COD lists a sample in its space group.", "No moments survive from a start with parallel spins.", "The band gap is direct, at Γ. The valence bands are as high at a point near k = (0.33, 0, 0), to within 0.01 eV. Here k is in the reciprocal axes of the conventional cell."]}, "run_times": {"relaxation_and_ground_state": ["The learned potential PET-MAD, first guess at the structure, which DFT may not use (28 atoms): 14 s on 4 vCPUs (Intel Xeon).", "r²SCAN single point (28 atoms, 36 k-points, spin-polarised): 27 s on 4 vCPUs (AMD EPYC).", "r²SCAN single point (28 atoms, 120 k-points): 11 s on 16 vCPUs (AMD EPYC).", "r²SCAN relaxation (28 atoms, 36 k-points, 6 steps): 9 s on 16 vCPUs (AMD EPYC).", "r²SCAN single point with band energies (28 atoms, 36 k-points, bands at 55 k-points): 12 s on 16 vCPUs (AMD EPYC).", "r²SCAN single point with band energies (28 atoms, 36 k-points, bands at 11 k-points): 12 s on 4 vCPUs (AMD EPYC).", "Together these used 12 vCPU-minutes."]}}